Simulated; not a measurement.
{"formula": "BP", "space_group": "F-43m", "property": "barrier to an ion's migration", "of": {"ion": "P", "charge": -3, "mechanism": "vacancy", "path": "the easiest"}, "method": {"name": "r²SCAN in a supercell, on paths from nudged elastic bands in the learned potential PET-MAD", "program": "The DFT code, with UPET 0.3.1 and ASE 3.30 for the paths", "known_error": "Ions with a charge of over 2, whose supercells err more, weren't tested against measurements, but plain r²SCAN missed 15 measured barriers of other vacancies by 0.12 eV on average."}, "notes": ["The remaining notes are on the crystal's structure and ground state.", "The gap in r²SCAN is typically 20 to 30% too narrow, by our tests."], "caution": "Some of these results are doubtful; see the notes after them.", "structure": {"cell": {"a": 4.537}, "sites": [["B", "4a", 0, 0, 0], ["P", "4c", 0.25, 0.25, 0.25]], "relaxed_in": "r²SCAN", "starting_structure": "a measured one from the Crystallography Open Database"}, "values": {"barrier_eV": null}, "ground_state": {"method": "r²SCAN", "program": "dft", "energy_above_hull_meV_per_atom": 0, "magnetic_order": "none"}, "notes_on_the_results": {"notes": ["No barrier is given, since with the charge of P as a simple ion, the vacancy's supercell has no gap left, so either that isn't its charge or the supercell is too small.", "The search ran in the learned potential PET-MAD, in a supercell of 54 atoms that repeats every 9.6 Å, with the crystal's lattice held. The vacancy is made by removing P³⁻, against a uniform background charge. P has covalent bonds here, so a real vacancy may take a lower charge.", "Energies are counted from the vacancy's lowest form, and the potential's values, with the same correction for the cell's size, are in brackets. Those come from structures that the potential relaxed and DFT didn't. The hop calculated in r²SCAN is one of 3.21 Å along ⟨110⟩, with its saddle at 3.80 eV (3.96).", "The potential's own energies, on structures that it relaxed and DFT didn't, give 3.96 eV. Taken as they stand, DFT's give a path in all three directions at 3.80 eV, which includes +0.05 eV for the cell's size, from structures that the potential relaxed and DFT didn't. That figure fails a check, so it may be far off, and doesn't count as a value.", "In the supercell the potential has 3.90 eV for the saddle that limits its own easiest path, and on the same structures, with no atom moved, a second potential, PET-OMat, has 3.60 eV."]}, "run_times": {"this_property": ["The learned potential PET-MAD, relaxations and nudged elastic bands for a vacancy's hops (53 atoms, at least 1 path, minima and saddles relaxed again with 323 atoms): 58 s on 16 vCPUs (AMD EPYC).", "The learned potential PET-MAD, finite-difference Hessian to precondition DFT's steps, 2 runs (53 atoms): 36 to 39 s each on 4 vCPUs (AMD EPYC).", "r²SCAN single point, 5 runs (53 atoms, 1 k-point, charged cell): 8 to 36 s each on 4 vCPUs, summing to 84 s.", "Together these used 26 vCPU-minutes."]}}